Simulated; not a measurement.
{"formula": "Ca2AgAuSb2", "space_group": "Pm", "property": "orbital make-up of the electronic states", "method": {"name": "r²SCAN+rVV10, with Löwdin's projections of the states", "program": "our DFT code", "known_error": "In our tests on 61 crystals, our DFT code and VASP agreed within 0.05 eV on a centre and 1 point on a share nine times in ten, but another choice of orbitals often changes a share by 10 to 60% of itself, and typically moves a centre by 0.1 eV, or by 0.3 for an early metal's d and 0.7 for a metal's p."}, "notes": ["Our DFT code projects the states on free atoms' orbitals, made orthogonal by Löwdin's method, and our own script averages over energy, so counts and shares are approximate.", "A shell's centre is the mean energy of the middle 80% of its filled states, over all its element's atoms, and its marks are the means around their 10% and 90% points. Its count includes its share of the bonds, so a formally empty shell has one too.", "Energies are from the Fermi level, and states are counted down to −12 eV, or −17 for Sb 5s and Sb 5p. A shell may have gaps between its marks, so its centre is a mean and needn't be a level. Weight in a distant band can pull a mark far out, and the centre too.", "Densities of states are of both spins, and are converged to about 5%, except beside narrow peaks and in dips. Those at the Fermi level are averaged over about 0.1 eV, so beside a steep edge they take in its tail.", "The rest of the states lies in shells that aren't named, such as most elements' outer s, or in no orbital, as between the atoms. Most metals' empty p shells aren't projected on, so their neighbours' counts and shares take in part of that weight.", "The empty d shell of Ca is projected on for the shares, and not for the counts.", "The d shell of Ca is wide enough to take in part of the neighbours' states, so its weight at the Fermi level can be too high.", "These states are calculated without spin–orbit coupling, which would split Au 5d and Sb 5p."], "caution": "The crystal's structure or ground state is in some doubt; see the notes after the results.", "values": {"filled_shells": {"Ag 4d": {"electrons_per_atom": 9.9, "centre_eV": -5.83, "lower_mark_eV": -6.1, "upper_mark_eV": -5.1}, "Au 5d": {"electrons_per_atom": 9.8, "centre_eV": -5.4, "lower_mark_eV": -6.0, "upper_mark_eV": -4.2}, "Sb 5s": {"electrons_per_atom": 1.8, "centre_eV": -9.89, "lower_mark_eV": -10.6, "upper_mark_eV": -5.6}, "Sb 5p": {"electrons_per_atom": 4.4, "centre_eV": -2.98, "lower_mark_eV": -5.9, "upper_mark_eV": -1.4}}, "states_at_the_fermi_level_per_eV_per_atom": 0.01, "mean_states_per_eV_per_atom_in_ranges_from_the_fermi_level": {"−1.5 to 0 eV": 0.17, "−0.3 to 0 eV": 0.018, "0 to 0.3 eV": 0.039, "0 to 1.5 eV": 0.33}, "shares_at_the_fermi_level_percent": {"Sb 5p": 46, "Ca 3d": 35, "Au 5d": 4, "Ag 4d": 3, "Sb 5s": 1, "the rest": 12}, "states_at_the_fermi_level_per_eV_per_atom_of_its_element": {"Ca 3d": 0.01, "Ag 4d": 0.002, "Au 5d": 0.002, "Sb 5s": 0.0, "Sb 5p": 0.014}}, "structure": {"cell": {"a": 8.261, "b": 4.768, "c": 15.818, "beta": 100.03}, "sites": [["Ca", "1a", 0, 0, 0], ["Ca", "1a", 0.2485, 0, 0.7498], ["Ca", "1a", 0.4979, 0, 0.4986], ["Ca", "1a", 0.7486, 0, 0.2493], ["Ca", "1b", 0.246, 0.5, 0.2484], ["Ca", "1b", 0.4951, 0.5, 0.9969], ["Ca", "1b", 0.7462, 0.5, 0.7486], ["Ca", "1b", 0.9968, 0.5, 0.4995], ["Ag", "1a", 0.4346, 0, 0.3109], ["Ag", "1a", 0.6842, 0, 0.0609], ["Ag", "1a", 0.9349, 0, 0.8116], ["Ag", "1b", 0.9352, 0.5, 0.312], ["Au", "1a", 0.1867, 0, 0.5631], ["Au", "1b", 0.1866, 0.5, 0.0615], ["Au", "1b", 0.4344, 0.5, 0.8096], ["Au", "1b", 0.6839, 0.5, 0.5624], ["Sb", "1a", 0.1227, 0, 0.3744], ["Sb", "1a", 0.373, 0, 0.1238], ["Sb", "1a", 0.6225, 0, 0.8735], ["Sb", "1a", 0.8726, 0, 0.6239], ["Sb", "1b", 0.1221, 0.5, 0.8739], ["Sb", "1b", 0.3721, 0.5, 0.6237], ["Sb", "1b", 0.6221, 0.5, 0.3736], ["Sb", "1b", 0.8719, 0.5, 0.1237]], "relaxed_in": "r²SCAN+rVV10", "starting_structure": "a calculated one from the Open Quantum Materials Database"}, "ground_state": {"method": "r²SCAN+rVV10", "program": "our DFT code", "energy_above_hull_meV_per_atom": 43, "magnetic_order": "none"}, "notes_on_the_results": {"notes": ["Within 1.5 eV of the Fermi level the density of states, per eV and atom and averaged over about 0.1 eV, is highest (0.59) at the lower end of that range. Within 1.5 eV of the Fermi level it is lowest (0.007) at −0.05 eV.", "The remaining notes are on the crystal's structure and ground state.", "The ground state's bands, in r²SCAN+rVV10, touch or overlap only slightly, and that functional can close a real gap."]}, "run_times": {"this_property": ["Our DFT code, r²SCAN+rVV10 single point with density of states, 2 runs (24 atoms, 120 k-points, 560-point k-mesh for the density of states): 6.5 to 6.7 min each on 16 vCPUs (AMD EPYC).", "Of these, the runs added for the analysis of the shells (methods run: r²SCAN+rVV10) used 1.8 vCPU-hours.", "Of these, the runs added for the analysis of the Fermi level (methods run: r²SCAN+rVV10) used 1.7 vCPU-hours.", "A calculation may also rest on runs that weren't added for it."]}}